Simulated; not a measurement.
{"subject": "a clean grain boundary", "material": "Ta (bcc)", "boundary": "Σ17 (334)[1-10] symmetric tilt boundary", "method": "Plane-wave PAW DFT in our DFT code, at 0 K, without vibrations or spin–orbit coupling. The cell is a periodic bicrystal of 96 atoms, with two equivalent boundaries about 14 Å apart. r²SCAN relaxed its atoms (to 0.01 eV/Å, from a shaken start in place of the program's test for saddles) and its third vector, with the other two held at r²SCAN's bulk lattice. The boundary's energy is the bicrystal's excess over the perfect crystal, on the same k-points in the plane. The work of separation is the energy to part one boundary into two faces in the same repeat, so it has no plastic work and no larger reconstruction. The faces are as the cut leaves them, and may keep part of the boundary. r²SCAN relaxed the faces on a coarser mesh, and their energy is on the bicrystal's. The values in PBEsol and RPBE are single points on r²SCAN's structures, scaled evenly to each method's own bulk volume. The bicrystal's mesh has 56 k-points, a Gaussian smearing of 0.15 eV is extrapolated to none, and the smooth cutoff's middle is 450 eV in r²SCAN, 450 eV in PBEsol and 450 eV in RPBE. The search for lower electronic states was on for these energies.", "search": "Potentials only proposed the structures. 3,471 trials, many with annealing, varied the grains' slide and the boundary's number of atoms, in repeats of up to 2 coincidence cells. Most ran on the learned potential NEP89, and the learned potential PET-MAD ranked the best. The first two searches, which were independent, ended on the same energy. r²SCAN relaxed 6 candidates, and this is the lowest that ended soundly, or the simplest within 0.003 J/m² plus 0.7% of it. The cut is the weakest that the potential found among 70 flat and wavy ones, with the two weakest compared in r²SCAN.", "lab_check": "This sort missed its lab check, of clean boundaries in metals. The median of three of our higher-energy boundaries stood for a polycrystal. The energies were measured hot, and ours are at 0 K. Works of separation are unchecked.", "our_tests": "These are of samples from all our crystals. Of 62 boundaries searched again, about three times as long and from other seeds, 4 fell by 3 to 5% in energy and no other by over 1%. In 30, grains 1.7 times as thick changed the energy by 1.3% on average (at most 6.5%), and the excess volume by 0.03 Å (10% of its mean). Relaxing 13 again, with no symmetry and the program's own tolerances and test for saddles, left 12 within 0.5%, while one grain of the other transformed. On six, VASP's r²SCAN was within 3% of our DFT code's in the work of separation, and in the energy within 4%, or 0.003 J/m² for a twin of 0.02.", "doubts": ["Some of these results are doubtful; see the notes after them."], "geometry": {"relation": "The upper grain is the lower one turned by 180° about the boundary's normal.", "disorientation_deg": 61.9, "lower_grain's_directions": {"x": "[1-10]", "y": "[22-3]"}, "r²SCAN_lattice_constants_A": [3.305, 3.305, 3.305], "in_series": ["symmetric tilt about [1-10], at 93.4° (the tilt angle, which is 0° on (001))"]}, "boundary_energy_J_m2": {"r²SCAN": 1.397, "PBEsol": 1.426, "RPBE": 1.302}, "work_of_separation_J_m2": {"r²SCAN": 4.54, "PBEsol": 4.62, "RPBE": 3.87}, "agreement": "The methods agree on the sign of the boundary's energy, and span 9% of r²SCAN's value. The methods agree on the sign of the work of separation, and span 17% of r²SCAN's value.", "r²SCAN_plain_faces": {"about": "r²SCAN relaxed the perfect crystal's slab, 14 Å thick or more and in its smallest repeat, at the flat cut on this plane that the potential found weakest. Where the grains' planes differ, it's the mean of their two slabs. The work to those faces is the work of that cleaving less the boundary's energy.", "work_of_cleaving_the_perfect_crystal_J_m2": 5.93, "work_of_separation_to_those_faces_J_m2": 4.54}, "r²SCAN_form": {"about": "A bond joins atoms within 3.99 Å. An atom is disturbed if its nearest shells, of twelve or more atoms, lie, as a root mean square, over a tenth of the shortest bond from their places in either grain. A hole's radius is the distance from its middle to the nearest nucleus. Counts are for one boundary.", "excess_volume_A3_per_A2": 0.09, "repeat_in_coincidence_cells": 2, "repeat's_area_A2": 63.7, "the_boundary's_plane_is": "a glide plane", "disturbed_atoms_per_nm2": 31.4, "net_bonds_missing_per_nm2": 3.1, "bonds_cut_in_separation_per_nm2": 65.9, "shortest_distances_A": {"bicrystal": {"Ta–Ta": 2.52}, "bulk": {"Ta–Ta": 2.86}}, "roomiest_hole's_radius_A": {"bicrystal": 2.11, "bulk": 1.85}}, "r²SCAN_sites": {"about": "The 12 most disturbed of the boundary's unlike sites, and then the bulk's.", "columns": ["element", "height_over_the_boundary_A", "in_each_repeat", "bonds", "shortest_bond_A", "mean_bond_A", "voronoi_volume_A3", "bader_charge_e"], "rows": [["Ta", 1.51, 2, 12, 2.52, 2.98, 17.2, -0.28], ["Ta", 1.13, 2, 15, 2.69, 3.2, 19.8, 0.02], ["Ta", 3.99, 2, 12, 2.52, 2.95, 17.1, -0.27], ["Ta", 0.03, 2, 13, 2.7, 2.98, 17.7, 0.0], ["Ta", 1.42, 2, 14, 2.69, 3.08, 18.1, 0.01], ["Ta", 0.08, 2, 15, 2.81, 3.14, 19.1, 0.14], ["Ta", 2.98, 2, 14, 2.85, 3.11, 19.6, 0.18], ["Ta", 2.7, 2, 14, 2.7, 3.07, 18.4, 0.05], ["Ta", 1.07, 2, 14, 2.58, 3.06, 17.2, -0.16], ["Ta", 4.71, 2, 14, 2.79, 3.12, 19.3, 0.06], ["Ta", 1.41, 2, 15, 2.76, 3.13, 18.5, 0.06], ["Ta", 4.21, 2, 14, 2.81, 3.08, 18.2, -0.06], ["Ta", "bulk", null, 14, 2.86, 3.05, 18.0, 0.0]]}, "r²SCAN_other_forms": [{"repeat_in_coincidence_cells": 2, "boundary_energy_J_m2": 1.403, "excess_volume_A3_per_A2": 0.12}, {"repeat_in_coincidence_cells": 1, "boundary_energy_J_m2": 1.41, "excess_volume_A3_per_A2": 0.08}], "r²SCAN_structure": {"about": "The relaxed bicrystal, in Cartesian Å. One boundary lies at z = 13.70, and the other at about 0.", "cell": [[4.674, 0.0, 0.0], [0.0, 13.626, 0.0], [0.0, 0.0, 27.394]], "atoms": ["Ta 1.17 9.26 0.03", "Ta 1.17 12.08 0.08", "Ta 1.17 1.13 1.07", "Ta 1.17 6.56 1.13", "Ta 3.51 10.92 1.41", "Ta 1.17 3.88 1.42", "Ta 3.51 8.09 1.51", "Ta 3.51 13.61 2.04", "Ta 3.51 2.77 2.68", "Ta 1.17 9.67 2.70", "Ta 3.51 5.60 2.98", "Ta 1.17 12.46 3.16", "Ta 1.17 1.60 3.83", "Ta 3.51 8.52 3.99", "Ta 1.17 4.40 4.21", "Ta 3.51 11.30 4.28", "Ta 1.17 7.16 4.71", "Ta 3.51 0.41 4.96", "Ta 1.17 10.05 5.44", "Ta 3.51 3.22 5.44", "Ta 3.51 6.00 5.86", "Ta 1.17 12.88 6.06", "Ta 3.51 8.79 6.62", "Ta 1.17 2.00 6.66", "Ta 1.17 4.82 7.04", "Ta 3.51 11.65 7.08", "Ta 1.17 7.56 7.63", "Ta 3.51 0.81 7.84", "Ta 3.51 3.60 8.26", "Ta 1.17 10.39 8.26", "Ta 3.51 6.40 8.74", "Ta 1.17 13.28 8.99", "Ta 3.51 9.14 9.42", "Ta 1.17 2.41 9.48", "Ta 3.51 11.92 9.70", "Ta 1.17 5.21 9.87", "Ta 1.17 7.98 10.53", "Ta 3.51 1.21 10.71", "Ta 1.17 10.77 11.00", "Ta 3.51 4.04 11.02", "Ta 3.51 6.83 11.65", "Ta 3.51 12.35 12.19", "Ta 1.17 2.93 12.27", "Ta 3.51 9.52 12.28", "Ta 1.17 0.25 12.57", "Ta 1.17 5.68 12.63", "Ta 1.17 8.36 13.62", "Ta 1.17 11.17 13.66", "Ta 3.51 4.36 13.73", "Ta 3.51 1.55 13.77", "Ta 3.51 12.50 14.77", "Ta 3.51 7.07 14.82", "Ta 1.17 2.70 15.11", "Ta 3.51 9.74 15.12", "Ta 1.17 5.54 15.21", "Ta 1.17 0.02 15.74", "Ta 1.17 10.85 16.37", "Ta 3.51 3.96 16.40", "Ta 1.17 8.03 16.68", "Ta 3.51 1.17 16.86", "Ta 3.51 12.03 17.53", "Ta 1.17 5.11 17.69", "Ta 3.51 9.23 17.91", "Ta 1.17 2.32 17.98", "Ta 3.51 6.47 18.41", "Ta 1.17 13.21 18.65", "Ta 1.17 10.41 19.14", "Ta 3.51 3.58 19.14", "Ta 1.17 7.62 19.56", "Ta 3.51 0.75 19.76", "Ta 1.17 4.83 20.32", "Ta 3.51 11.63 20.35", "Ta 3.51 8.81 20.74", "Ta 1.17 1.98 20.77", "Ta 3.51 6.06 21.33", "Ta 1.17 12.82 21.53", "Ta 1.17 10.03 21.95", "Ta 3.51 3.24 21.95", "Ta 1.17 7.22 22.44", "Ta 3.51 0.35 22.68", "Ta 1.17 4.49 23.11", "Ta 3.51 11.21 23.18", "Ta 1.17 1.70 23.40", "Ta 3.51 8.41 23.56", "Ta 3.51 5.65 24.23", "Ta 1.17 12.41 24.41", "Ta 3.51 2.85 24.69", "Ta 1.17 9.59 24.72", "Ta 1.17 6.80 25.35", "Ta 1.17 1.27 25.88", "Ta 3.51 10.70 25.97", "Ta 1.17 4.11 25.98", "Ta 3.51 13.37 26.27", "Ta 3.51 7.94 26.32", "Ta 3.51 5.27 27.32", "Ta 3.51 2.45 27.36"]}, "notes_on_the_results": {"doubts": ["A lower candidate was set aside, since its grains had distorted to their middles or its relaxation hadn't ended.", "The grains are distorted even in their middles (an atom's neighbours lie up to 0.14 Å from their places), so the two boundaries interact. ", "Its other forms may differ from it only in their grains' thickness.", "In r²SCAN the cleaved cell is spin-polarised."]}, "run_times": ["search for the boundary's low forms, on the learned potential NEP89 (in LAMMPS) and the learned potential PET-MAD, 2 runs: 380 to 695 s each on 16 vCPUs (AMD EPYC).", "r²SCAN relaxation of the bulk, in our DFT code (1 atoms): 16 s on 16 vCPUs (AMD EPYC).", "r²SCAN relaxation of one form of the boundary, with single points of it and of the perfect crystal, in our DFT code, 6 runs (46 to 96 atoms): 436 to 1,752 s each on 16 vCPUs (AMD EPYC, AMD EPYC 9755, Intel Xeon).", "r²SCAN single points of the bicrystal and the perfect crystal, in our DFT code, 3 runs (48 to 96 atoms): 526 to 3,414 s each on 16 vCPUs (AMD EPYC, Intel Xeon).", "search for the weakest cut, on the learned potential PET-MAD (96 atoms): 71 s on 16 vCPUs (Intel Xeon).", "r²SCAN relaxation and single point of the cleaved cell, in our DFT code, 2 runs (96 atoms): 5,725 to 15,003 s each on 32 vCPUs (AMD EPYC 9755, Intel Xeon).", "PBEsol relaxation of the bulk, in our DFT code (1 atoms): 15 s on 16 vCPUs (AMD EPYC).", "PBEsol single points of the bicrystal and the perfect crystal, in our DFT code (96 atoms): 944 s on 16 vCPUs (Intel Xeon).", "PBEsol single point of the cleaved cell, in our DFT code (96 atoms): 831 s on 32 vCPUs (Intel Xeon).", "RPBE relaxation of the bulk, in our DFT code (1 atoms): 19 s on 16 vCPUs (AMD EPYC).", "RPBE single points of the bicrystal and the perfect crystal, in our DFT code (96 atoms): 453 s on 16 vCPUs (AMD EPYC 9R45).", "RPBE single point of the cleaved cell, in our DFT code (96 atoms): 1,545 s on 32 vCPUs (Intel Xeon).", "search for the perfect crystal's weakest flat cut, on the learned potential PET-MAD (25 atoms): 21 s on 8 vCPUs (AMD EPYC).", "r²SCAN relaxation and single point of the cleaved cell, in our DFT code (25 atoms): 382 s on 16 vCPUs (AMD EPYC 9R45)."]}